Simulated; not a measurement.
{"formula": "LaCoAl2", "space_group": "Cmcm", "property": "relaxed structure and formation energy", "method": {"name": "r²SCAN", "program": "dft", "known_error": "On alloys and other crystals with few anions or none in our tests, it missed measured formation enthalpies by 0.05 eV per atom and volumes by 1.5% on average. Its competing phases and elements may have used any of our builds. Put on one zero, their energies agreed within 0.13 meV per atom in nine of ten, but about one magnetic run in fifty ended in another state."}, "notes": ["A learned potential took the relaxation's first steps, and DFT finished it. No distortion of lower symmetry was looked for, except any that an order of spins or orbitals brings, so the crystal may be unstable against one.", "The hull is built from a list of measured and predicted phases of these elements, in the same method. Most of those were relaxed by a learned potential and then loosely by DFT, which in a few left the potential's cell as it was.", "In our tests the cohesive energies of 22 transition metals missed by 0.4 eV per atom on average, and a compound carries its elements' errors in proportion.", "The states at the Fermi level are averaged over about 0.1 eV.", "The formation energy is relative to double hcp La, ferromagnetic fcc Co (lower in r²SCAN than its usual form) and fcc Al.", "Our list of phases has no other structure of this formula, so none was compared.", "r²SCAN puts the magnetic metals Cr, Fe and Co too low in energy beside many of their compounds, so one that has been made can seem unstable, most of all where that element is among its competing phases. In our tests, the formation energies of CoSb, Co₂P, Zr₂Co, HfCo₂, FeGe, FeSi and Cr₃Si lay about 0.1 to 0.2 eV per atom above measured ones, but those of Pt's alloys with Cr or Fe (CrPt₃, FePt, FePt₃ and Fe₃Pt) lay about as far below."], "structure": {"cell": {"a": 4.217, "b": 10.159, "c": 7.096}, "sites": [["La", "4c", 0, 0.0427, 0.25], ["Co", "4c", 0, 0.7997, 0.25], ["Al", "8f", 0, 0.3239, 0.0568]], "relaxed_in": "r²SCAN", "before_relaxation": {"source": "a calculated one from the Alexandria database", "space_group": "Cmcm", "cell": {"a": 4.205, "b": 10.097, "c": 7.206}, "sites": [["La", "4c", 0, 0.048, 0.25], ["Co", "4c", 0, 0.7936, 0.25], ["Al", "8f", 0, 0.3291, 0.0564]]}}, "values": {"formation_energy_eV_per_atom": -0.439, "energy_above_hull_meV_per_atom": 63, "cohesive_energy_eV_per_atom": 4.4, "band_gap_eV": 0.0, "states_at_fermi_level_per_eV_per_atom": 0.43, "unenhanced_sommerfeld_coefficient_mJ_per_K2_per_mol_of_atoms": 1.0, "density_g_per_cm3": 5.5, "volume_Å3_per_atom": 19.0, "magnetic_order": "none", "dimensions_of_bonding": 3, "is_polar": false, "nearest_neighbours_Å": {"La–Co": 2.47, "Co–Al": 2.51}, "neighbours": {"La": "3 Co (1 at 2.47 and 2 at 3.36 Å), 10 Al (2 at 3.17, 4 at 3.32 and 4 at 3.36 Å) and 2 La at 3.65 Å", "Co": "3 La (1 at 2.47 and 2 at 3.36 Å) and 6 Al (2 at 2.51 and 4 at 2.53 Å)", "Al": "3 Co (1 at 2.51 and 2 at 2.53 Å), 3 Al (2 at 2.71 and 1 at 2.74 Å) and 5 La (1 at 3.17, 2 at 3.32 and 2 at 3.36 Å)"}, "lowest_mixture_of_other_formulas": [{"formula": "CoAl", "space_group": "Pm-3m", "share_of_atoms": 0.5, "formation_energy_eV_per_atom": -0.537, "structure_is_from": "the Materials Project"}, {"formula": "LaAl", "space_group": "Cmcm", "share_of_atoms": 0.5, "formation_energy_eV_per_atom": -0.466, "structure_is_from": "the Materials Project"}], "energy_above_that_mixture_meV_per_atom": 63}, "notes_on_the_results": {"notes": ["The relaxed crystal is itself among the listed phases, one built by analogy with a form of YCoAl₂.", "No lower state came from starting with parallel or opposed spins."]}, "run_times": {"relaxation_and_ground_state": ["The learned potential PET-OMat, first guess at the structure, which DFT may not use (8 atoms): 11 s on 4 vCPUs (AMD EPYC).", "r²SCAN single point, 8 runs (8 atoms): from 12 s (300 k-points, light settings) to 28 s (240 k-points, spin-polarised, light settings) on 4 vCPUs (Intel Xeon), summing to 2.7 min.", "r²SCAN single point, 4 runs (16 atoms, spin-polarised, light settings): from 10 s (120 k-points) to 21 s (150 k-points) on 16 vCPUs (Intel Xeon), summing to 66 s.", "r²SCAN relaxation, 2 runs (8 atoms): 11 s (240 k-points, 8 steps) and 18 s (576 k-points, 5 steps) on 16 vCPUs (Intel Xeon).", "r²SCAN single point with band energies (8 atoms, 288 k-points, bands at 244 k-points): 8 s on 16 vCPUs (Intel Xeon).", "Together these used 39 vCPU-minutes."]}}